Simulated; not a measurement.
{"material": "amorphous SiO₂/largely crystalline HfO₂ with an oxide layer of 50% Lu and 50% Y", "family": "dipole layers between amorphous silica and largely crystalline hafnia", "design": {"dopant": "Lu", "codopant": "Y", "share": 50}, "added_cations_1e14_per_cm2": {"Lu": 3.63, "Y": 3.63}, "method": "Learned potentials made this structure. NEP89 quenched the two films, and PET-MAD relaxed them, and then, with every mass set to 25 u, melted the middle of the stack at 5000 K, held it at 3200 K for 4.5 ps, cooled it to 1400 K in 9 ps and then to 100 K, and relaxed it. r²SCAN at 500 eV (PAW, Γ point, dipole correction) then relaxed it for up to 12 steps, towards 0.12 eV/Å. Atoms tagged 0 stayed where the potentials put them, and those tagged 2 moved as one body. The undoped stacks' and crystalline oxides' values were calculated beforehand in the DFT code, with the same PAW files. A threshold shift is the vacuum step of a blank, which is the same stack with a layer of HfO₂, less this stack's.", "check_against_measurements": "This method missed its check: for six elements, differences between mean shifts were 0.32 V off, where 0.25 was allowed and predicting no change gives 0.44. That supports a large change's direction, and not its size. The other quantities are unchecked. No measured shift was compared for Lu. Measured with Y alone, in other stacks: −0.14 V for 0.1 nm of its oxide, and −0.22 V for 0.7 nm (Zheng et al., IEEE Transactions on Electron Devices, 2022).", "limits": "There is no silicon channel, gate metal or fixed charge, and the layer was put at the interface by hand. The potentials have no explicit long-range electrostatics. PET-MAD's energies favour large dipoles more than r²SCAN's do, so it probably exaggerates differences between layers. The slab's free faces can set its gap. The melt's height is fixed by an assumed volume for each oxide, which the added thickness mostly repeats.", "note": "This is one small glass. Its step scatters from glass to glass by 0.6 to 1.2 V, depending on the layer, so only the mean of many is a prediction. A state's shares are as the DFT code divides it among the atoms, and another division would give other shares.", "zero_of_the_shifts": "The blank only adds HfO₂ to HfO₂, which should shift nothing, yet its vacuum step lies 0.26 ± 0.05 V from that of the stack with no layer, for an unknown cause. So the zero of these shifts is unsure by about that much, and those from the blank were mostly more negative than the measured ones.", "threshold_shift_of_all_cells_V": {"mean": -0.373, "standard_error": 0.077, "cells": 128, "mean_from_the_stack_with_no_layer": -0.108}, "r2SCAN": {"vacuum_step_hafnia_less_silica_eV": -0.593, "slab_gap_eV": 4.306, "highest_filled_state_shares": {"O": 0.9, "Si": 0.0, "Hf": 0.02, "Lu": 0.06, "Y": 0.02}, "lowest_empty_state_shares": {"O": 0.4, "Si": 0.0, "Hf": 0.6, "Lu": 0.0, "Y": 0.0}, "threshold_shift_V": -1.248, "largest_force_left_eV_per_angstrom": 0.096, "dopants": {"Lu": {"effective_coordination_number": 5.2, "oxygen_bond_angstrom": 2.204, "share_of_its_oxygens_on_Si": 0.55, "share_of_its_oxygens_on_Hf": 0.45}, "Y": {"effective_coordination_number": 5.45, "oxygen_bond_angstrom": 2.288, "share_of_its_oxygens_on_Si": 0.47, "share_of_its_oxygens_on_Hf": 0.42}}, "Si_O_Si_bridges": 42, "oxygens_on_one_Si": 12, "O_O_bonds": 0}, "structure_from_the_learned_potentials": {"cell_angstrom": [10.5, 10.5, 29.0], "elements": "O Si O Si O O Si Si O Si O Si O O O O Si O O O O Si Si O O O Si O O O O O Si O O O O Si O O O O Si O O Si Si Si O O O Si O O Si O O O O O O Si Si O O O O O Si Si Si Si O Hf O O Hf O O O Hf Hf O O O Hf O Hf O Hf O O Hf O O O O Hf O O O O O Hf Hf O O Hf Hf O O Hf Hf O Hf O O Hf O O O O O O O O Hf O Hf O Hf O O O O O O Hf O O O Hf Hf Hf Lu O O O O Y O Lu O Y O O O O Lu Y Lu Y O O", "tags": "00111000011111000101011110011001010101110110101111110011011000000000001111222222211212111121222212111111212122222222212111122221112212121111211111111111111111111111", "positions_angstrom": [[10.264, 2.8, 5.445], [2.263, 7.018, 6.989], [4.552, 9.244, 13.129], [9.252, 10.154, 15.443], [3.918, 8.145, 10.674], [3.798, 2.827, 8.234], [10.419, 5.594, 7.484], [8.931, 3.667, 5.953], [3.517, 6.931, 5.986], [5.008, 8.802, 11.653], [5.392, 1.886, 9.932], [3.982, 2.697, 9.823], [7.354, 5.443, 12.374], [4.357, 4.192, 16.452], [2.628, 7.058, 8.569], [5.298, 7.05, 7.81], [6.586, 6.3, 8.402], [9.126, 3.632, 13.885], [7.691, 7.498, 8.467], [9.048, 6.462, 10.629], [1.378, 5.684, 6.806], [8.544, 2.116, 13.921], [3.907, 9.897, 14.485], [7.722, 0.557, 10.002], [10.374, 0.455, 10.696], [4.754, 1.205, 6.293], [3.985, 2.627, 6.63], [5.58, 10.077, 10.924], [9.631, 1.167, 14.845], [5.816, 10.239, 8.263], [1.142, 0.468, 6.075], [6.271, 7.731, 11.815], [9.658, 3.0, 8.515], [2.332, 9.495, 14.492], [2.437, 2.69, 6.081], [2.845, 4.014, 12.618], [10.167, 6.987, 8.261], [6.19, 6.067, 11.496], [4.084, 4.238, 10.289], [3.914, 1.001, 14.817], [7.506, 3.908, 5.167], [1.36, 8.55, 10.587], [6.135, 0.456, 9.709], [3.308, 9.922, 7.385], [9.942, 6.439, 13.388], [5.055, 7.336, 6.223], [0.328, 9.619, 9.879], [9.054, 7.4, 9.358], [6.275, 5.793, 9.913], [8.603, 1.578, 12.348], [9.394, 8.918, 9.75], [3.459, 5.042, 11.54], [1.452, 8.335, 6.481], [1.031, 9.946, 8.481], [2.536, 7.49, 10.144], [2.785, 2.092, 10.758], [5.306, 8.948, 5.999], [2.356, 6.14, 11.042], [4.742, 5.78, 12.184], [5.923, 6.235, 5.357], [10.247, 4.506, 8.667], [1.723, 9.815, 7.06], [6.281, 4.722, 5.928], [6.855, 5.044, 7.418], [4.933, 3.802, 6.0], [8.547, 2.899, 7.336], [9.44, 5.187, 6.263], [0.447, 2.175, 7.93], [0.943, 2.064, 6.36], [4.836, 10.209, 6.957], [1.869, 2.776, 12.005], [8.945, 1.256, 10.815], [2.354, 7.81, 17.888], [0.759, 9.163, 18.284], [0.752, 6.277, 23.769], [0.747, 8.718, 23.831], [9.502, 2.33, 23.408], [2.498, 6.326, 21.811], [4.248, 6.275, 23.768], [2.499, 1.078, 21.827], [2.498, 7.572, 23.4], [4.246, 3.721, 18.462], [2.298, 2.619, 18.52], [9.498, 9.051, 22.018], [4.847, 9.451, 15.743], [6.001, 2.33, 23.408], [4.247, 10.318, 20.212], [5.855, 1.039, 19.592], [7.749, 7.671, 19.886], [2.532, 6.61, 19.66], [5.996, 6.33, 21.81], [6.304, 7.479, 17.788], [0.751, 4.913, 22.293], [2.499, 3.796, 22.011], [7.75, 8.718, 23.833], [0.749, 3.475, 23.827], [7.66, 10.305, 20.114], [9.499, 7.574, 23.401], [7.549, 2.274, 19.643], [4.344, 7.618, 19.489], [5.903, 10.051, 18.102], [6.057, 4.872, 18.429], [5.551, 2.142, 17.816], [9.558, 6.616, 19.65], [4.249, 10.165, 22.309], [9.514, 7.904, 18.024], [9.502, 6.326, 21.814], [0.824, 3.986, 18.285], [7.75, 10.166, 22.311], [6.001, 3.801, 22.014], [7.75, 1.033, 23.786], [2.5, 2.328, 23.409], [0.749, 10.165, 22.31], [9.503, 3.796, 22.009], [7.752, 4.912, 22.29], [0.752, 1.031, 23.785], [4.247, 8.717, 23.829], [9.291, 1.114, 19.769], [4.25, 1.031, 23.784], [7.749, 4.102, 16.567], [4.214, 5.152, 20.154], [9.832, 2.715, 18.713], [0.776, 0.13, 20.077], [6.0, 9.055, 22.021], [7.753, 3.475, 23.824], [6.0, 1.082, 21.827], [5.998, 7.573, 23.4], [2.479, 10.344, 17.994], [7.771, 9.043, 18.32], [7.13, 1.784, 14.577], [4.249, 4.912, 22.292], [2.498, 9.051, 22.018], [7.893, 5.166, 20.142], [9.5, 1.077, 21.828], [0.789, 7.801, 19.883], [7.747, 6.278, 23.764], [4.283, 6.936, 16.216], [2.685, 0.981, 19.673], [0.774, 5.181, 20.101], [7.671, 6.493, 15.202], [4.248, 3.474, 23.825], [7.984, 3.9, 18.495], [4.352, 8.452, 17.525], [6.041, 6.481, 19.7], [6.088, 5.642, 16.351], [0.809, 6.602, 15.673], [0.228, 9.744, 16.098], [7.876, 10.024, 16.28], [4.307, 2.327, 19.982], [2.653, 5.514, 16.032], [0.925, 3.866, 16.293], [9.528, 4.854, 11.964], [9.59, 5.237, 18.087], [9.49, 5.167, 15.545], [9.23, 9.128, 14.159], [2.568, 5.181, 18.188], [1.591, 1.748, 13.2], [9.079, 2.653, 9.969], [5.933, 0.926, 16.088], [1.642, 1.171, 15.161], [0.645, 8.125, 14.394], [8.015, 7.428, 13.4], [9.462, 10.356, 18.302], [0.586, 3.554, 11.484]]}, "structure_after_r2SCAN": {"cell_angstrom": [10.5, 10.5, 29.0], "elements": "O Si O Si O O Si Si O Si O Si O O O O Si O O O O Si Si O O O Si O O O O O Si O O O O Si O O O O Si O O Si Si Si O O O Si O O Si O O O O O O Si Si O O O O O Si Si Si Si O Hf O O Hf O O O Hf Hf O O O Hf O Hf O Hf O O Hf O O O O Hf O O O O O Hf Hf O O Hf Hf O O Hf Hf O Hf O O Hf O O O O O O O O Hf O Hf O Hf O O O O O O Hf O O O Hf Hf Hf Lu O O O O Y O Lu O Y O O O O Lu Y Lu Y O O", "tags": "00111000011111000101011110011001010101110110101111110011011000000000001111222222211212111121222212111111212122222222212111122221112212121111211111111111111111111111", "positions_angstrom": [[10.264, 2.8, 5.445], [2.263, 7.018, 6.989], [4.758, 9.204, 12.842], [9.522, 9.743, 14.993], [4.147, 8.133, 10.46], [3.798, 2.827, 8.234], [10.419, 5.594, 7.484], [8.931, 3.667, 5.953], [3.517, 6.931, 5.986], [5.289, 8.71, 11.444], [5.538, 1.872, 9.878], [4.104, 2.654, 9.81], [7.421, 5.15, 12.231], [4.746, 3.632, 16.019], [2.628, 7.058, 8.569], [5.298, 7.05, 7.81], [6.586, 6.3, 8.402], [9.343, 3.293, 13.544], [7.691, 7.498, 8.467], [9.016, 6.396, 10.608], [1.378, 5.684, 6.806], [8.717, 1.812, 13.724], [4.039, 9.64, 14.214], [7.925, 0.614, 9.631], [10.513, 0.464, 10.616], [4.754, 1.205, 6.293], [3.985, 2.627, 6.63], [6.028, 9.959, 10.815], [9.809, 0.829, 14.585], [5.816, 10.239, 8.263], [1.142, 0.468, 6.075], [6.457, 7.557, 11.684], [9.658, 3.0, 8.515], [2.526, 9.164, 14.126], [2.437, 2.69, 6.081], [2.97, 3.998, 12.684], [10.167, 6.987, 8.261], [6.278, 5.898, 11.439], [4.116, 4.2, 10.286], [4.084, 0.692, 14.682], [7.506, 3.908, 5.167], [1.53, 8.568, 10.596], [6.313, 0.469, 9.614], [3.308, 9.922, 7.385], [10.198, 6.049, 13.099], [5.055, 7.336, 6.223], [0.43, 9.572, 9.904], [9.057, 7.382, 9.371], [6.269, 5.678, 9.848], [8.579, 1.236, 12.177], [9.494, 8.846, 9.866], [3.54, 5.011, 11.546], [1.452, 8.335, 6.481], [1.031, 9.946, 8.481], [2.692, 7.507, 10.128], [3.038, 1.974, 10.822], [5.306, 8.948, 5.999], [2.509, 6.195, 11.092], [4.843, 5.712, 12.19], [5.923, 6.235, 5.357], [10.247, 4.506, 8.667], [1.723, 9.815, 7.06], [6.281, 4.722, 5.928], [6.855, 5.044, 7.418], [4.933, 3.802, 6.0], [8.547, 2.899, 7.336], [9.44, 5.187, 6.263], [0.447, 2.175, 7.93], [0.943, 2.064, 6.36], [4.836, 10.209, 6.957], [2.067, 2.662, 12.01], [9.048, 1.163, 10.673], [2.845, 7.693, 17.526], [1.08, 8.798, 17.791], [1.117, 5.797, 23.268], [1.112, 8.239, 23.329], [9.866, 1.851, 22.907], [2.862, 5.846, 21.309], [4.612, 5.796, 23.266], [2.864, 0.599, 21.325], [2.863, 7.092, 22.898], [4.612, 3.279, 18.042], [2.693, 2.35, 18.224], [9.863, 8.571, 21.516], [5.024, 9.029, 15.358], [6.366, 1.851, 22.907], [4.515, 9.853, 19.65], [6.201, 0.545, 19.132], [8.125, 7.212, 19.409], [2.922, 6.227, 19.151], [6.36, 5.85, 21.308], [6.737, 6.94, 17.29], [1.116, 4.434, 21.791], [2.864, 3.317, 21.51], [8.114, 8.239, 23.331], [1.114, 2.996, 23.326], [8.03, 9.841, 19.64], [9.863, 7.095, 22.9], [7.916, 1.795, 19.109], [4.786, 7.113, 19.01], [6.26, 9.544, 17.641], [6.463, 4.371, 17.959], [5.868, 1.659, 17.423], [9.949, 6.19, 19.173], [4.614, 9.686, 21.807], [9.884, 7.495, 17.554], [9.866, 5.847, 21.312], [1.236, 3.65, 17.827], [8.115, 9.687, 21.81], [6.365, 3.322, 21.512], [8.115, 0.554, 23.284], [2.864, 1.849, 22.907], [1.114, 9.686, 21.808], [9.868, 3.317, 21.508], [8.117, 4.433, 21.789], [1.117, 0.552, 23.284], [4.612, 8.237, 23.328], [9.652, 0.684, 19.278], [4.615, 0.551, 23.283], [8.191, 3.639, 16.116], [4.57, 4.684, 19.657], [10.272, 2.324, 18.32], [1.114, -0.37, 19.615], [6.365, 8.575, 21.52], [8.117, 2.996, 23.322], [6.364, 0.603, 21.325], [6.363, 7.093, 22.898], [2.377, 10.368, 17.349], [8.135, 8.587, 17.844], [7.298, 1.538, 14.371], [4.614, 4.433, 21.79], [2.863, 8.572, 21.516], [8.294, 4.697, 19.656], [9.865, 0.598, 21.326], [1.158, 7.347, 19.37], [8.112, 5.799, 23.262], [4.664, 6.345, 15.703], [2.999, 0.593, 19.189], [1.157, 4.756, 19.625], [8.101, 6.146, 14.894], [4.613, 2.994, 23.323], [8.417, 3.435, 18.035], [4.844, 7.849, 16.999], [6.456, 5.983, 19.214], [6.501, 5.09, 15.866], [1.327, 6.111, 15.235], [0.448, 9.253, 15.671], [8.126, 9.496, 15.763], [4.687, 1.862, 19.563], [3.09, 4.818, 15.291], [1.366, 3.252, 15.834], [9.632, 4.539, 11.684], [9.996, 4.839, 17.581], [9.885, 4.836, 15.148], [9.592, 8.84, 13.626], [2.917, 4.889, 17.605], [1.784, 1.658, 13.189], [9.169, 2.69, 10.023], [6.15, 0.476, 15.723], [1.835, 0.969, 15.191], [0.985, 7.724, 14.042], [8.332, 7.145, 13.09], [9.747, 9.982, 17.774], [0.887, 3.468, 11.316]]}, "run_times": ["melt and quench of 2 cells with the learned potential PET-MAD, 64 runs (164 atoms): 2,047 to 5,212 s each on 4 vCPUs (AMD EPYC, Intel Xeon).", "r²SCAN relaxation, 128 runs (164 atoms): 135 to 1,045 s each on 16 vCPUs (AMD EPYC, Intel Xeon).", "HSE06 single point, 4 runs (164 atoms): 810 to 1,024 s each on 16 vCPUs (Intel Xeon)."]}